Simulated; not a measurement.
{"formula": "La2PdCuAs2O2", "space_group": "P-4m2", "property": "optical response and colour of a metal", "method": {"name": "r²SCAN", "program": "dft", "known_error": "In our tests on 21 metals, its reflectance near 633 nm missed the measured one by 4 percentage points in the median, but by 19 to 28 in copper, TiN and AuAl₂, and in an earlier test by 38 in VN."}, "notes": ["The spectrum is that of independent particles, without local fields or spin–orbit coupling. The free electrons' damping isn't calculated, but taken as 0.1 eV. The transitions between bands are smeared by 0.1 eV, and their lifetimes, which would smooth peaks and dips, are left out.", "A reflectance is a flat surface's at normal incidence, and the colour is that of its mirror reflection in daylight. They and ε are means over polarisations. The film is free-standing and has that mean ε, and the sunlight is AM1.5G. The sphere is far smaller than the wavelength, and a value for a range is a mean over photon energy. The dip is the lowest clear local minimum from 390 to 750 nm, and its place is only rough.", "r²SCAN misplaces the f levels of La, so the transitions from or to them are unreliable.", "The lowest plasmon is taken as the first energy at which ε₁ rises through zero with an ε₂ under 2, or under 5 if that zero is sharp. The strongest peak of energy loss can lie far higher.", "The remaining notes are on the crystal's structure and ground state.", "r²SCAN binds monovalent Cu in oxides too weakly against divalent Cu and the metal, by about 0.1 eV for each Cu atom in our test against measurement. So it makes Cu₂O unstable against CuO and Cu, though the real one is stable."], "structure": {"cell": {"a": 4.174, "c": 8.434}, "sites": [["La", "2g", 0, 0.5, 0.36], ["Pd", "1a", 0, 0, 0], ["Cu", "1b", 0.5, 0.5, 0], ["As", "2g", 0, 0.5, 0.8458], ["O", "1c", 0.5, 0.5, 0.5], ["O", "1d", 0, 0, 0.5]], "relaxed_in": "r²SCAN", "starting_structure": "a calculated one from the Open Quantum Materials Database"}, "values": {"unscreened_plasma_energy_of_free_electrons_eV": 3.53, "least_unscreened_plasma_energy_over_polarisations_eV": 0.63, "polarisation_of_plasmon_and_onset": "across c", "lowest_plasmon_eV": 1.58, "interband_onset_eV": null, "width_of_clear_window_above_plasmon_eV": 0.4, "reflectance_percent": {"450 nm": 34, "550 nm": 30, "633 nm": 23, "650 nm": 20}, "permittivity_at_633_nm": {"ε1": 8.2, "ε2": 1.0}, "dip_in_reflectance": {"wavelength_nm": 740, "reflectance_percent": 12}, "interband_ε2": {"0.5 eV": 15, "0.75 eV": 11, "1 eV": 1.7, "1.25 eV": 0.89, "1.5 eV": 0.88, "2 eV": 1.2, "3 eV": 10, "5 eV": 4.7}, "colour_CIELAB": {"L*": 61, "a*": -4, "b*": -7, "C*": 8}, "sunlight_absorbed_by_an_opaque_piece_percent": 59, "daylight_through_a_10_nm_film_percent": 57, "width_of_hyperbolic_range_eV": 1.19, "absorption_of_a_small_sphere_in_water_um2_per_um3": {"400 to 700 nm": 8.3, "700 to 1350 nm": 16}, "mean_interband_ε2_from_800_to_2500_nm": 5.3}, "ground_state": {"method": "r²SCAN", "program": "dft", "energy_above_hull_meV_per_atom": 7, "magnetic_order": "none"}, "notes_on_the_results": {"notes": ["The free electrons' plasma energy is 3.53 eV (4.3 across c and 0.6 along c). The plasmon is given for light polarised across c, where the crystal conducts best. With the transitions between bands, the lowest plasmon lies at 1.58 eV, where that polarisation's ε₁ rises through zero and ε₂, with the free electrons' part, is 1.2. By axis, the lowest plasmons are: 1.58 eV across c and 6.59 eV (a zero at 0.12 eV is too damped) along c.", "Up to 8 eV, the mean ε₂ of the transitions between bands has local peaks of 10 at 3.0 eV and 7.7 at 6.1 eV. For light polarised across c, the ε₂ of the transitions between bands is already over 1 at 0.3 eV, the lowest energy that is looked at, so no onset is given. But it falls under 1 higher up. Counting only energies below 5 eV, it stays there longest from 1.15 eV, and that stretch ends at 1.98 eV. It stays under 1 from the plasmon up to 1.98 eV, which is a clear window of 0.40 eV.", "At 633 nm, by axis, ε is 6.0 + 1.0i across c and 12 + 1.1i along c. Depending on the polarisation, it reflects 18% across c and 31% along c, a contrast of 13 points.", "Between 0.5 and 5 eV, a small sphere of it in water absorbs with its most prominent peak at 1.38 eV, where its cross-section for each volume is 70 μm² per μm³ and ε is −3.4 + 1.4i for the polarisation that absorbs most. The sphere's plasmon needs ε₁ near −3.5 and a small ε₂.", "From 0.3 eV, the lowest energy that is looked at, to 1.49 eV the crystal is hyperbolic: ε₁ is negative for one polarisation and positive for another, and in both larger in size than ε₂. The loss matters least at 1.08 eV, where ε is −13 + 2.7i across c and 8.9 + 1.1i along c. Its upper end is set by the negative ε₁, and just beyond it ε is −1.2 + 1.3i across c."]}, "run_times": {"this_property": ["r²SCAN single point with independent-particle optics (8 atoms, 432 k-points, 125 bands, k·p interpolation between the k-points): 69 s on 4 vCPUs (AMD EPYC)."]}}